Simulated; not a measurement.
{"material": "amorphous SiO₂/largely crystalline HfO₂ with an oxide layer of 75% V and 25% Be", "family": "dipole layers between amorphous silica and largely crystalline hafnia", "design": {"dopant": "Be", "codopant": "V", "share": 75}, "added_cations_1e14_per_cm2": {"Be": 1.81, "V": 5.44}, "method": "Learned potentials made this structure. NEP89 quenched the two films, and PET-MAD relaxed them, and then, with every mass set to 25 u, melted the middle of the stack at 5000 K, held it at 3200 K for 4.5 ps, cooled it to 1400 K in 9 ps and then to 100 K, and relaxed it. r²SCAN at 500 eV (PAW, Γ point, dipole correction) then relaxed it for up to 12 steps, towards 0.12 eV/Å. Atoms tagged 0 stayed where the potentials put them, and those tagged 2 moved as one body. The undoped stacks' and crystalline oxides' values were calculated beforehand in the DFT code, with the same PAW files. A threshold shift is the vacuum step of a blank, which is the same stack with a layer of HfO₂, less this stack's.", "check_against_measurements": "This method missed its check: for six elements, differences between mean shifts were 0.32 V off, where 0.25 was allowed and predicting no change gives 0.44. That supports a large change's direction, and not its size. The other quantities are unchecked. No measured shift was compared for Be. No measured shift was compared for V.", "limits": "There is no silicon channel, gate metal or fixed charge, and the layer was put at the interface by hand. The potentials have no explicit long-range electrostatics. PET-MAD's energies favour large dipoles more than r²SCAN's do, so it probably exaggerates differences between layers. The slab's free faces can set its gap. The melt's height is fixed by an assumed volume for each oxide, which the added thickness mostly repeats.", "note": "This is one small glass. Its step scatters from glass to glass by 0.6 to 1.2 V, depending on the layer, so only the mean of many is a prediction. A state's shares are as the DFT code divides it among the atoms, and another division would give other shares.", "zero_of_the_shifts": "The blank only adds HfO₂ to HfO₂, which should shift nothing, yet its vacuum step lies 0.26 ± 0.05 V from that of the stack with no layer, for an unknown cause. So the zero of these shifts is unsure by about that much, and those from the blank were mostly more negative than the measured ones.", "threshold_shift_of_all_cells_V": {"mean": 0.0, "standard_error": 0.072, "cells": 127, "mean_from_the_stack_with_no_layer": 0.265}, "r2SCAN": {"vacuum_step_hafnia_less_silica_eV": -1.468, "slab_gap_eV": 1.786, "highest_filled_state_shares": {"O": 0.94, "Si": 0.04, "Hf": 0.0, "V": 0.0, "Be": 0.02}, "lowest_empty_state_shares": {"O": 0.27, "Si": 0.0, "Hf": 0.03, "V": 0.69, "Be": 0.0}, "threshold_shift_V": -0.387, "largest_force_left_eV_per_angstrom": 0.449, "dopants": {"Be": {"effective_coordination_number": 2.7, "oxygen_bond_angstrom": 1.551, "share_of_its_oxygens_on_Si": 0.83, "share_of_its_oxygens_on_Hf": 0.33}, "V": {"effective_coordination_number": 3.98, "oxygen_bond_angstrom": 1.725, "share_of_its_oxygens_on_Si": 0.13, "share_of_its_oxygens_on_Hf": 0.74}}, "Si_O_Si_bridges": 42, "oxygens_on_one_Si": 12, "O_O_bonds": 0}, "structure_from_the_learned_potentials": {"cell_angstrom": [10.5, 10.5, 29.0], "elements": "O O O O O O O O O O Si O O Si O Si O Si Si Si O O Si O Si Si O O O O O O O O O Si Si Si Si O O O O Si Si Si Si O O O O O O Si O Si Si Si O Si Si O O O Si O O O O O O O Hf O O Hf O O O Hf Hf O Hf O Hf Hf Hf Hf O Hf O O Hf O O O Hf Hf Hf O O O O O O O O O O O O Hf Hf O Hf Hf O O O Hf O O Hf O O O O O Hf O O O O O O Hf O O Hf O O O O Hf V O Be O O O V V O Be O O O O V O O V O O V O O O O", "tags": "0000001010011001100101110011100000010111111100110101001010111010101111111112112222111122112121221122222111122212112212111111212121221221221122221111111111111111111111111", "positions_angstrom": [[5.554, 1.892, 6.038], [6.562, 4.452, 5.53], [10.26, 9.547, 7.475], [0.335, 1.472, 8.594], [4.855, 10.169, 7.402], [3.696, 0.195, 5.062], [8.632, 5.241, 11.676], [0.95, 10.071, 5.148], [1.644, 9.172, 12.001], [6.982, 8.707, 7.503], [5.445, 3.518, 6.332], [4.383, 7.424, 10.978], [3.97, 3.25, 11.689], [2.313, 3.588, 5.966], [0.058, 5.784, 7.741], [4.647, 6.54, 9.596], [2.004, 4.949, 11.891], [0.138, 5.9, 6.126], [1.889, 1.726, 8.198], [4.904, 7.872, 12.444], [4.656, 7.613, 8.307], [1.288, 6.854, 10.012], [2.826, 7.948, 14.849], [7.923, 3.824, 9.547], [2.177, 0.62, 5.522], [10.296, 10.442, 8.804], [2.535, 3.737, 14.186], [4.351, 0.683, 11.247], [9.196, 2.426, 11.176], [8.821, 9.131, 5.444], [3.919, 3.954, 5.874], [5.776, 3.847, 7.922], [0.394, 7.495, 5.776], [2.238, 0.575, 7.13], [6.264, 9.827, 5.262], [5.73, 10.36, 11.143], [7.304, 8.705, 5.89], [3.302, 1.879, 11.064], [0.001, 5.987, 9.301], [3.03, 6.488, 15.46], [8.888, 0.259, 9.563], [6.098, 5.777, 9.678], [5.657, 9.3, 12.359], [2.58, 3.612, 12.568], [7.601, 5.665, 5.972], [6.919, 4.729, 8.726], [8.631, 0.898, 11.044], [5.851, 6.681, 12.97], [7.612, 5.646, 7.594], [3.44, 5.511, 9.533], [9.173, 5.46, 5.525], [9.39, 10.424, 12.149], [2.057, 3.175, 7.513], [10.387, 9.056, 5.932], [0.578, 9.388, 9.772], [5.102, 0.3, 5.918], [6.702, 6.0, 14.13], [5.566, 8.991, 8.268], [10.444, 4.51, 9.985], [0.872, 8.281, 10.908], [9.064, 3.965, 10.694], [7.103, 7.134, 5.435], [8.222, 6.474, 14.359], [1.957, 2.213, 5.099], [8.843, 6.845, 11.312], [1.336, 4.87, 5.616], [5.836, 9.579, 9.735], [7.876, 8.001, 11.806], [1.975, 2.075, 12.069], [9.157, 6.806, 9.692], [2.814, 1.738, 9.519], [7.034, 0.815, 11.324], [2.897, 5.204, 19.528], [4.98, 9.6, 20.105], [3.274, 9.017, 16.052], [1.248, 7.178, 22.406], [3.109, 7.039, 18.415], [8.378, 3.712, 16.136], [8.247, 5.812, 23.882], [9.998, 4.513, 23.511], [4.75, 1.928, 22.409], [4.75, 5.809, 23.878], [6.488, 5.403, 19.869], [8.274, 1.7, 20.331], [9.872, 0.594, 19.818], [3.093, 0.732, 19.589], [6.496, 9.761, 23.508], [6.5, 4.516, 23.509], [4.743, 4.497, 19.728], [6.467, 0.821, 19.704], [6.496, 8.289, 22.116], [5.326, 0.377, 18.058], [1.247, 1.927, 22.41], [1.293, 6.823, 20.261], [1.246, 8.618, 23.931], [8.246, 0.56, 23.886], [2.041, 4.863, 15.775], [8.679, 8.173, 18.734], [9.996, 9.763, 23.509], [2.998, 3.038, 22.125], [9.998, 3.039, 22.123], [8.244, 8.618, 23.928], [4.751, 3.369, 23.935], [2.489, 4.543, 17.652], [7.128, 2.176, 17.972], [4.844, 7.019, 20.288], [5.885, 6.483, 15.524], [4.744, 0.559, 23.881], [9.998, 8.288, 22.119], [2.998, 8.29, 22.119], [8.121, 4.337, 20.088], [8.247, 7.177, 22.404], [1.272, 7.917, 18.61], [8.016, 7.024, 20.162], [4.747, 7.177, 22.404], [2.999, 4.513, 23.511], [1.272, 1.341, 20.18], [1.248, 5.808, 23.879], [8.166, 10.354, 16.651], [10.074, 5.16, 19.866], [2.715, 9.281, 19.256], [6.581, 4.406, 14.012], [0.593, 9.984, 13.525], [10.453, 8.82, 16.862], [8.248, 3.37, 23.936], [7.931, 9.906, 19.357], [9.995, 5.76, 21.923], [9.108, 3.151, 13.629], [8.248, 1.926, 22.411], [4.699, 1.754, 20.276], [1.247, 3.366, 23.938], [2.99, 0.511, 21.924], [3.711, 8.093, 13.522], [2.998, 5.762, 21.925], [9.993, 0.51, 21.926], [9.742, 7.354, 15.32], [4.747, 8.617, 23.932], [6.495, 0.511, 21.925], [6.356, 0.774, 16.414], [2.101, 0.408, 14.622], [1.244, 0.558, 23.883], [6.499, 5.761, 21.921], [6.5, 3.04, 22.122], [2.996, 9.764, 23.509], [9.83, 0.02, 16.547], [5.736, 7.938, 18.055], [8.671, 9.029, 12.635], [2.611, 0.893, 17.517], [9.698, 3.831, 18.274], [1.237, 8.261, 14.561], [3.108, 0.3, 15.973], [6.376, 7.825, 16.45], [0.312, 5.743, 15.59], [2.387, 5.612, 10.598], [10.275, 7.505, 11.847], [7.067, 1.71, 14.765], [4.53, 1.056, 15.519], [1.254, 4.222, 20.093], [7.817, 3.23, 14.533], [10.362, 9.138, 19.484], [8.098, 7.67, 16.771], [8.078, 3.724, 17.835], [10.118, 6.655, 18.395], [7.086, 5.146, 17.907], [4.382, 8.286, 19.233], [6.097, 9.253, 15.674], [10.226, 1.018, 17.853], [10.198, 0.705, 15.086], [9.399, 8.876, 14.015]]}, "structure_after_r2SCAN": {"cell_angstrom": [10.5, 10.5, 29.0], "elements": "O O O O O O O O O O Si O O Si O Si O Si Si Si O O Si O Si Si O O O O O O O O O Si Si Si Si O O O O Si Si Si Si O O O O O O Si O Si Si Si O Si Si O O O Si O O O O O O O Hf O O Hf O O O Hf Hf O Hf O Hf Hf Hf Hf O Hf O O Hf O O O Hf Hf Hf O O O O O O O O O O O O Hf Hf O Hf Hf O O O Hf O O Hf O O O O O Hf O O O O O O Hf O O Hf O O O O Hf V O Be O O O V V O Be O O O O V O O V O O V O O O O", "tags": "0000001010011001100101110011100000010111111100110101001010111010101111111112112222111122112121221122222111122212112212111111212121221221221122221111111111111111111111111", "positions_angstrom": [[5.554, 1.892, 6.038], [6.562, 4.452, 5.53], [10.26, 9.547, 7.475], [0.335, 1.472, 8.594], [4.855, 10.169, 7.402], [3.696, 0.195, 5.062], [8.668, 5.246, 11.653], [0.95, 10.071, 5.148], [1.76, 9.075, 11.977], [6.982, 8.707, 7.503], [5.445, 3.518, 6.332], [4.314, 7.329, 10.929], [4.007, 3.162, 11.622], [2.313, 3.588, 5.966], [0.058, 5.784, 7.741], [4.634, 6.493, 9.537], [2.045, 4.868, 11.823], [0.138, 5.9, 6.126], [1.889, 1.726, 8.198], [4.922, 7.663, 12.386], [4.656, 7.613, 8.307], [1.314, 6.81, 9.988], [2.854, 7.595, 14.819], [7.918, 3.809, 9.544], [2.177, 0.62, 5.522], [10.296, 10.442, 8.804], [2.561, 3.558, 14.085], [4.389, 0.59, 11.251], [9.108, 2.425, 11.274], [8.821, 9.131, 5.444], [3.919, 3.954, 5.874], [5.776, 3.847, 7.922], [0.394, 7.495, 5.776], [2.238, 0.575, 7.13], [6.264, 9.827, 5.262], [5.748, 10.234, 11.187], [7.304, 8.705, 5.89], [3.351, 1.783, 11.014], [0.008, 5.956, 9.298], [2.987, 6.16, 15.512], [8.92, 0.259, 9.623], [6.099, 5.772, 9.675], [5.591, 9.137, 12.37], [2.601, 3.51, 12.469], [7.601, 5.665, 5.972], [6.919, 4.729, 8.726], [8.657, 0.847, 11.123], [5.941, 6.46, 12.739], [7.612, 5.646, 7.594], [3.444, 5.449, 9.438], [9.173, 5.46, 5.525], [9.47, 10.396, 12.214], [2.057, 3.175, 7.513], [10.387, 9.056, 5.932], [0.599, 9.386, 9.776], [5.102, 0.3, 5.918], [6.812, 5.696, 13.84], [5.566, 8.991, 8.268], [10.433, 4.47, 9.968], [0.935, 8.249, 10.871], [9.052, 3.945, 10.693], [7.103, 7.134, 5.435], [8.272, 6.306, 14.152], [1.957, 2.213, 5.099], [8.887, 6.856, 11.308], [1.336, 4.87, 5.616], [5.874, 9.518, 9.75], [7.939, 8.024, 11.807], [2.0, 1.986, 11.974], [9.186, 6.808, 9.691], [2.866, 1.664, 9.473], [7.072, 0.651, 11.439], [2.644, 4.464, 19.486], [4.625, 8.982, 19.901], [3.407, 8.662, 15.971], [0.996, 6.371, 22.425], [2.903, 6.344, 18.409], [8.043, 3.906, 15.995], [7.995, 5.006, 23.901], [9.746, 3.706, 23.53], [4.498, 1.122, 22.428], [4.498, 5.003, 23.897], [6.242, 4.65, 19.883], [7.993, 0.931, 20.306], [9.596, -0.222, 19.865], [2.832, -0.028, 19.673], [6.244, 8.955, 23.527], [6.248, 3.71, 23.528], [4.492, 3.781, 19.69], [6.231, -0.021, 19.752], [6.244, 7.483, 22.135], [5.668, -0.148, 17.906], [0.995, 1.121, 22.429], [1.055, 6.014, 20.219], [0.994, 7.811, 23.95], [7.994, -0.247, 23.904], [1.96, 4.527, 15.705], [8.378, 7.328, 18.797], [9.744, 8.957, 23.528], [2.747, 2.232, 22.143], [9.746, 2.233, 22.142], [7.993, 7.812, 23.947], [4.499, 2.563, 23.954], [2.274, 4.0, 17.569], [7.174, 1.966, 17.559], [4.704, 6.377, 20.226], [5.963, 6.029, 15.267], [4.492, -0.247, 23.9], [9.746, 7.482, 22.138], [2.746, 7.484, 22.138], [7.928, 3.59, 19.868], [7.995, 6.371, 22.422], [1.001, 7.205, 18.558], [7.804, 6.24, 20.292], [4.495, 6.371, 22.423], [2.747, 3.706, 23.53], [1.006, 0.539, 20.286], [0.996, 5.002, 23.898], [8.254, 9.866, 16.602], [9.905, 4.422, 19.835], [2.431, 8.551, 19.159], [6.875, 4.109, 13.555], [0.702, 9.784, 13.556], [10.541, 8.288, 16.854], [7.996, 2.564, 23.954], [7.73, 9.097, 19.426], [9.743, 4.954, 21.942], [9.543, 3.06, 13.918], [7.996, 1.12, 22.43], [4.47, 0.986, 20.292], [0.995, 2.56, 23.957], [2.738, -0.295, 21.943], [3.764, 7.687, 13.51], [2.746, 4.956, 21.943], [9.741, -0.296, 21.944], [9.733, 7.098, 15.218], [4.495, 7.811, 23.951], [6.243, -0.295, 21.943], [6.555, 0.421, 16.252], [2.252, 0.127, 14.654], [0.993, -0.248, 23.902], [6.247, 4.955, 21.94], [6.248, 2.233, 22.14], [2.744, 8.958, 23.528], [9.927, -0.482, 16.632], [5.409, 7.427, 17.84], [8.738, 9.011, 12.671], [2.74, 0.342, 17.598], [9.586, 3.347, 18.052], [1.296, 7.996, 14.487], [3.264, -0.076, 15.994], [6.304, 7.35, 16.302], [0.29, 5.506, 15.576], [2.437, 5.563, 10.546], [10.333, 7.493, 11.834], [7.432, 1.467, 14.727], [4.668, 0.726, 15.522], [1.047, 3.418, 20.032], [8.034, 3.056, 14.451], [10.087, 8.334, 19.484], [8.007, 7.232, 16.708], [7.941, 3.488, 17.712], [9.848, 5.962, 18.387], [6.886, 4.972, 18.004], [4.142, 7.525, 19.083], [6.175, 8.776, 15.513], [10.212, 0.404, 18.033], [10.415, 0.358, 15.291], [9.458, 8.754, 14.035]]}, "run_times": ["melt and quench of 2 cells with the learned potential PET-MAD, 64 runs (169 atoms): 3,076 to 5,686 s each on 4 vCPUs (AMD EPYC, Intel Xeon).", "r²SCAN relaxation, 127 runs (169 atoms): 107 to 1,197 s each on 16 vCPUs (AMD EPYC, Intel Xeon).", "HSE06 single point, 4 runs (169 atoms): 589 to 665 s each on 16 vCPUs (AMD EPYC)."]}